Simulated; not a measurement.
{"formula": "C22H26N4O4", "space_group": "P-1", "property": "band gap under pressure", "method": {"name": "r²SCAN+rVV10, from cells of slightly less and more volume with the shape and atoms relaxed, at 0 K", "program": "dft", "known_error": "In our tests of r²SCAN on nine mostly stiff crystals without moments, the gap's dE/d ln V was on average 1.0 eV from the measured one and its dE/dP 7 meV per GPa, though a soft crystal's error per GPa can be many times that."}, "notes": ["Its molecules, chains or layers are only weakly bound to one another, so the modulus, and any slope per GPa, is rough.", "The remaining notes are on the crystal's structure and ground state.", "In a crystal of molecules, the gap in r²SCAN+rVV10 was typically 35 to 45% narrower than by G₀W₀ in our tests."], "caution": "Some of these results are doubtful; see the notes after them.", "structure": {"cell": {"a": 7.275, "b": 7.93, "c": 9.275, "alpha": 92.73, "beta": 107.23, "gamma": 105.62}, "sites": [["C", "2i", 0.0433, 0.3546, 0.4452], ["C", "2i", 0.0342, 0.5387, 0.6562], ["C", "2i", 0.0435, 0.2218, 0.0323], ["C", "2i", 0.0773, 0.3925, 0.6003], ["C", "2i", 0.0791, 0.5834, 0.8245], ["C", "2i", 0.2816, 0.4458, 0.1868], ["C", "2i", 0.3244, 0.052, 0.5081], ["C", "2i", 0.3365, 0.9839, 0.3559], ["C", "2i", 0.3638, 0.3519, 0.1094], ["C", "2i", 0.4307, 0.0559, 0.789], ["C", "2i", 0.4459, 0.9782, 0.642], ["H", "2i", 0.0732, 0.2395, 0.4012], ["H", "2i", 0.1066, 0.8637, 0.0271], ["H", "2i", 0.1009, 0.4694, 0.8812], ["H", "2i", 0.1355, 0.3069, 0.6782], ["H", "2i", 0.1675, 0.0177, 0.5053], ["H", "2i", 0.2166, 0.6932, 0.8738], ["H", "2i", 0.2396, 0.0891, 0.8873], ["H", "2i", 0.2532, 0.0434, 0.2645], ["H", "2i", 0.263, 0.8408, 0.3301], ["H", "2i", 0.3466, 0.5636, 0.269], ["H", "2i", 0.3833, 0.1971, 0.5281], ["H", "2i", 0.3745, 0.8347, 0.6268], ["H", "2i", 0.5185, 0.3764, 0.1141], ["O", "2i", 0.2437, 0.0166, 0.7923], ["O", "2i", 0.4247, 0.8492, 0.1084], ["N", "2i", 0.0779, 0.3611, 0.1365], ["N", "2i", 0.214, 0.2124, 0.0134]], "relaxed_in": "r²SCAN+rVV10", "starting_structure": "a measured one from the Crystallography Open Database"}, "values": {"gap_slope_with_pressure_meV_per_GPa": -63.4, "gap_slope_with_log_volume_eV": 0.63, "least_direct_gap_slope_with_log_volume_eV": 0.17, "hydrostatic_bulk_modulus_GPa": 9.9}, "ground_state": {"method": "r²SCAN+rVV10", "program": "dft", "energy_above_hull_meV_per_atom": 156, "band_gap_eV": 4.37, "magnetic_order": "none"}, "notes_on_the_results": {"notes": ["With 2% less and more volume (steps of 0.02 in ln V), and the shape and atoms relaxed, the pressure changes by +0.21 and −0.18 GPa, which is a bulk modulus of 9.9 GPa. Each 1% of volume changes a by 0.23%, b by 0.51% and c by −0.03%, and the angles too.", "The r²SCAN+rVV10 gap changes by −14 meV when squeezed and by +11 meV when stretched, so dE/d ln V is 0.63 eV and dE/dP is −63.4 meV per GPa.", "The least direct gap changes by −5 meV when squeezed and by +2 meV when stretched, so its dE/d ln V is 0.17 eV and its dE/dP is −16.9 meV per GPa. The two sides differ, so that slope is rough.", "A slope of under 1 eV in the volume is within the method's error, so even its sign is unsure.", "The remaining notes are on the crystal's structure and ground state.", "Its volume ends 8% smaller than in the measured structure from which it began. The calculation leaves out thermal and zero-point expansion."]}, "run_times": {"this_property": ["r²SCAN+rVV10 relaxation in a fixed cell, 11 runs (56 atoms, 80 k-points): from 22 s (1 step) to 2.0 min (6 steps) on 16 vCPUs (Intel Xeon), summing to 16 min.", "r²SCAN+rVV10 single point with band energies, 3 runs (56 atoms): from 34 s (18 k-points, bands at 55 k-points) to 55 s (18 k-points, bands at 82 k-points) on 16 vCPUs (Intel Xeon), summing to 2.2 min.", "Together these used 4.8 vCPU-hours."]}}